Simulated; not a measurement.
{"formula": "CuInTe2", "space_group": "P-4m2", "property": "effective masses", "method": {"name": "r²SCAN+rVV10 without spin–orbit coupling or phonons, as the bare bands' conductivity masses, averaged over each edge's carriers at 300 K", "program": "The DFT code and BoltzTraP2 26.3.1"}, "notes": ["A carrier's mass is the harmonic mean over directions.", "The distance to the next band is the least at one k-point, among the states within 0.1 eV of the edge.", "Spin–orbit coupling on its heavy atoms can change the masses markedly.", "Spin–orbit coupling splits a degenerate valence top, and can make the holes' density-of-states mass lighter.", "The remaining notes are on the crystal's structure and ground state.", "The ground state's two gaps alone don't show whether spin–orbit coupling has inverted the bands.", "r²SCAN+rVV10 puts Cu's and Ag's filled d levels too high, so such a compound's gap is typically 0.6 to 1.1 eV too narrow, and can close.", "With spin–orbit coupling a gap in r²SCAN+rVV10 is usually too narrow, unless the bands are inverted, so it needn't be nearer the real one than the gap without."], "caution": "Some of these results are doubtful; see the notes after them.", "structure": {"cell": {"a": 4.39, "c": 6.194}, "sites": [["Cu", "1a", 0, 0, 0], ["In", "1c", 0.5, 0.5, 0.5], ["Te", "2g", 0, 0.5, 0.217]], "relaxed_in": "r²SCAN+rVV10", "starting_structure": "a calculated one from the Materials Project"}, "values": {"electron_mass_mₑ": 0.12, "electron_masses_by_direction_mₑ": {"in the ab plane": 0.11, "along c": 0.12}, "electron_density_of_states_mass_mₑ": 0.12, "effective_density_of_conduction_states_at_300_K_per_cm3": 1.1e+18, "conduction_bottom_at": "Γ", "distance_to_the_next_conduction_band_eV": 1.43, "hole_mass_mₑ": 0.55, "hole_masses_by_direction_mₑ": {"in the ab plane": 0.55, "along c": 0.55}, "hole_density_of_states_mass_mₑ": 1.3, "effective_density_of_valence_states_at_300_K_per_cm3": 3.6e+19, "valence_top_at": "Γ", "distance_to_the_next_valence_band_eV": 0.0}, "measured": ["Measured on CuInTe2 (I-42d): electron mass 0.16 m_e (single crystal, density-of-states, from transport analysis, carrier concentration and mobility).", "Measured on CuInTe2 (I-42d): electron mass 0.155 m_e (density-of-states, donor degeneracy factor 1/2 assumed, carrier concentration vs temperature).", "Measured on CuInTe2 (I-42d): electron mass 0.155 m_e (density-of-states, n-type, carrier concentration vs temperature).", "Measured on CuInTe2 (I-42d): electron mass 0.16 m_e (density-of-states, from fit to transport data, fit to electrical data).", "Measured on InCuTe2 (I-42d): hole mass 0.78 m_e (single crystal, density-of-states mass from hole concentration against temperature).", "Measured on CuInTe2 (I-42d): hole mass 0.85 m_e (in the basal plane, from free carrier effects, infrared reflectivity).", "Measured on CuInTe2 (I-42d): hole mass 0.66 m_e (along c).", "Measured on CuInTe2 (I-42d): hole mass 0.85 m_e (in the basal plane).", "Measured on CuInTe2 (I-42d): hole mass 0.66 m_e (along c, from free carrier effects, infrared reflectivity).", "Measured on CuInTe2 (chalcopyrite, I-42d): hole mass 0.158 m_e (split-off, optical)."], "ground_state": {"method": "r²SCAN+rVV10", "program": "dft", "energy_above_hull_meV_per_atom": 0, "magnetic_order": "none"}, "notes_on_the_results": {"notes": ["Two bands meet at the valence top.", "The gap of these bands, 0.34 eV, is well under HSE06's with spin–orbit coupling, 0.63, so a light band's mass is probably too light."], "on_the_method": {"known_error": "These bands' gap is far from HSE06's, which our tests don't cover, and a light band's mass can then be off by a factor of two or more."}}, "run_times": {"this_property": ["r²SCAN+rVV10 single point with band energies, 4 runs (4 atoms, 245 k-points): from 11 s (bands at 60 k-points) to 17 s (bands at 257 k-points) on 4 vCPUs (AMD EPYC), summing to 57 s.", "r²SCAN+rVV10 single point with band energies, 2 runs (4 atoms, 245 k-points, bands at 320 k-points): 7 to 8 s each on 16 vCPUs (AMD EPYC).", "BoltzTraP2, band interpolation and Boltzmann transport (4 atoms, 4 bands, 694 irreducible k-points): 24 s on 4 vCPUs (AMD EPYC).", "Together these used 9.4 vCPU-minutes."]}}